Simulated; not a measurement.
{"formula": "MgSiO3", "space_group": "Pnma", "property": "lattice thermal conductivity", "of": {"temperature_K": 600}, "method": {"name": "the phonons' Boltzmann equation with three-phonon, four-phonon and isotope scattering, and wave-like tunnelling between branches, on forces from r²SCAN", "program": "The DFT code, phono3py 4.13 and FourPhonon 1.3, with our own scripts for the force constants", "known_error": "In our test of r²SCAN near 300 K on 44 crystals that are bonded in three dimensions, it lay typically 13% above single crystals' measured values and 50% above polycrystals', and one in ten was off by a factor of 2."}, "notes": ["The conductivity is a mean over directions, for the perfect lattice as it is at 0 K, whether or not that survives to this temperature.", "The force constants were fitted to the forces in 70 randomly displaced supercells, with Born charges found by perturbation theory with r²SCAN.", "The strongest bonds set the cubic forces' share, which says little of a loosely held atom.", "The carriers' medians are weighted by the heat that each mode carries, and that of the free path needn't be the product of the other two. These medians follow whichever modes still carry the heat, so more scattering can raise them.", "Branches are counted from the lowest at each wavevector.", "The phonons' mesh has 315 wavevectors, and a listed mode's share of the heat is that of all its equivalent wavevectors together. The modes nearest Γ also stand for the longer waves that the mesh misses, so their shares, and those of the lowest frequencies, depend on the mesh.", "Tunnelling between branches is in the conductivity, and is left out of the shares of the heat and of the medians.", "The grains' walls are taken to scatter every phonon. The values by axis within one grain have the bulk crystal's tunnelling.", "An element's sites are numbered in the order in which the structure lists them.", "Wavevectors q are in the reciprocal axes of the conventional cell.", "The remaining notes are on the crystal's structure and ground state.", "The measured crystal that matches it was made under high pressure, and may be only metastable at normal pressure.", "A real form can lie above another if it is made at high pressure or temperature. DFT can also misrank two forms, as r²SCAN puts rutile above anatase, and hcp Co above bcc.", "The gap in r²SCAN is typically 20 to 30% too narrow, by our tests."], "structure": {"cell": {"a": 4.933, "b": 6.899, "c": 4.774}, "sites": [["Mg", "4c", 0.0576, 0.25, 0.4849], ["Si", "4a", 0, 0, 0], ["O", "4c", 0.466, 0.25, 0.6034], ["O", "8d", 0.2015, 0.5534, 0.6965]], "relaxed_in": "r²SCAN", "starting_structure": "a measured one from the Crystallography Open Database"}, "values": {"conductivity_W_per_m_K": 7.7, "conductivity_by_axis_W_per_m_K": {"a": 7.4, "b": 7.8, "c": 7.8}, "isotopically_pure_conductivity_W_per_m_K": 7.7, "conductivity_in_100_nm_grains_W_per_m_K": 6.4, "conductivity_by_axis_within_one_100_nm_grain_W_per_m_K": {"a": 6.3, "b": 6.5, "c": 6.4}, "frequency_below_which_heat_is_carried_in_100_nm_grains_cm-1": {"50%": 162, "90%": 544}, "percent_of_heat_by_the_lowest_three_branches_in_100_nm_grains": 60, "lattice_thermal_diffusivity_mm2_per_s": 1.7, "isochoric_heat_capacity_MJ_per_m3_K": 4.5, "heat_carriers": {"median_free_path_nm": 14, "median_speed_km_per_s": 5.7, "median_lifetime_ps": 2.1, "percent_of_heat_capacity_that_carries_half_the_heat": 0.6}, "frequency_below_which_heat_is_carried_cm-1": {"50%": 134, "90%": 502}, "percent_of_heat_by_frequency_cm-1": {"0 to 100": 28, "100 to 200": 41, "200 to 300": 7, "300 to 400": 8, "400 to 500": 6, "500 to 600": 4, "600 to 700": 3, "over 700": 3}, "percent_of_heat_by_branch": {"1": 22, "2": 23, "3": 23, "4": 1, "5": 1, "6": 0, "7 to 60": 29}, "modes_that_carry_the_most_heat": [{"branch": 3, "at": "q = (1/7, 0, 0)", "equivalent_wavevectors": 2, "frequency_cm-1": 110, "speed_km_per_s": 11, "lifetime_ps": 6.0, "percent_of_heat": 3.8}, {"branch": 1, "at": "q = (0, 1/5, 0)", "equivalent_wavevectors": 2, "frequency_cm-1": 63, "speed_km_per_s": 6.4, "lifetime_ps": 16, "percent_of_heat": 3.5}, {"branch": 2, "at": "q = (0, 0, 1/9)", "equivalent_wavevectors": 2, "frequency_cm-1": 50, "speed_km_per_s": 6.4, "lifetime_ps": 22, "percent_of_heat": 3.5}, {"branch": 3, "at": "q = (0, 1/5, 1/9)", "equivalent_wavevectors": 4, "frequency_cm-1": 131, "speed_km_per_s": 10, "lifetime_ps": 4.1, "percent_of_heat": 3.4}, {"branch": 3, "at": "q = (0, 0, 1/9)", "equivalent_wavevectors": 2, "frequency_cm-1": 84, "speed_km_per_s": 11, "lifetime_ps": 7.8, "percent_of_heat": 3.3}, {"branch": 3, "at": "q = (1/7, 1/5, 1/9)", "equivalent_wavevectors": 8, "frequency_cm-1": 167, "speed_km_per_s": 9.4, "lifetime_ps": 2.1, "percent_of_heat": 2.7}, {"branch": 3, "at": "q = (0, 1/5, 0)", "equivalent_wavevectors": 2, "frequency_cm-1": 101, "speed_km_per_s": 10, "lifetime_ps": 4.7, "percent_of_heat": 2.5}, {"branch": 2, "at": "q = (1/7, 1/5, 1/9)", "equivalent_wavevectors": 8, "frequency_cm-1": 103, "speed_km_per_s": 6.2, "lifetime_ps": 4.2, "percent_of_heat": 2.4}], "heat_capacity_weighted_anharmonic_linewidth_percent_of_frequency": 2.9, "cubic_forces_at_classical_thermal_displacements_percent_of_harmonic": 14, "four_phonon_percent_of_heat_carrying_phonons_scattering": 12, "tunnelling_percent_of_conductivity": 19}, "ground_state": {"method": "r²SCAN", "program": "dft", "energy_above_hull_meV_per_atom": 201, "magnetic_order": "none"}, "notes_on_the_results": {"notes": ["The conductivity would be 13% higher without four-phonon scattering, and unchanged in the relaxation-time approximation.", "Our own correction for the longest sound waves, which phono3py's mesh samples poorly, gives 13% of the conductivity.", "Tunnelling isn't calculated again for the mean values without four-phonon scattering, with one isotope of each element and in grains, but is held at 1.4 W/(m K).", "By the fitted force constants, the lowest optical mode at Γ is 180 cm⁻¹, with 60% of its kinetic energy on O (57% on O2) and 34% on Mg; and the lowest mode of the waves that double the cell, at q = (0, 1/2, 0), is 148 cm⁻¹, moving the atoms mostly along c, with 46% of its kinetic energy on O (35% on O2 and 11% on O1), 28% on Mg and 26% on Si.", "A separate calculation of its harmonic spectrum, by frozen waves, found no imaginary mode at its own wavevectors.", "The remaining notes are on the crystal's structure and ground state.", "The crystal lies 201 meV per atom above another structure of this formula, a measured one (COD 1548551) in space group P2_1/c."]}, "run_times": {"this_property": ["Drawing of randomly displaced supercells: 4 s on 4 vCPUs (AMD EPYC).", "r²SCAN single point, 22 runs: from 11 s (60 atoms, 6 k-points) to 20 s (60 atoms, 2×2×2 k-mesh) on 4 vCPUs (AMD EPYC), summing to 5.5 min.", "r²SCAN single point, 52 runs: from 9 s (60 atoms, 12 k-points) to 45 s (100 atoms, 2×2×2 k-mesh) on 16 vCPUs, summing to 12 min.", "r²SCAN DFPT permittivity and Born charges with their ground state (20 atoms, 72 k-points, further k-points of its own for the field's response): 10 s on 16 vCPUs (AMD EPYC).", "phono3py and FourPhonon, phonon Boltzmann transport with three-phonon scattering and randomly sampled four-phonon processes, after a fit of force constants to given forces (20 atoms, 315 three-phonon q-points): 5.5 min on 16 vCPUs (Intel Xeon).", "Together these used 5.2 vCPU-hours."]}}